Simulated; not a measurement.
{"series": "Crystals in Pm-3m with 1 La and 1 X in the primitive cell: Hall coefficients", "what_changes": "the element X, and at times its site or the structure's type", "about": "These values are gathered from the members' own records, and the series may have further members that aren't given here. A pair of members is compared in the methods that have both. The methods disagree on it if two put it in opposite orders, each by more than any stated margin, and it's otherwise too close to tell if one is within that margin. Signs are counted likewise. A percentage is null where the mean size is within the margin. Agreement between methods doesn't show that they're right.", "quantities": [{"quantity": "the mean weak-field Hall coefficient at 295 K, for equal mean free paths, in 1e-10 m³/C", "methods_and_checks": ["Plane-wave PAW DFT, on perfect crystals at zero pressure, some of which may really be disordered, or stable only at another pressure or temperature. The main method is r²SCAN. Every method takes the main one's 0 K lattice. The transport is semiclassical, and the scattering isn't calculated: all states are assumed to have equal paths. The mean is a third of the Hall tensor's trace, and is negative for electrons. Our Hall coefficients missed their lab check, which was fixed beforehand for equal paths. In 15 nonmagnetic compounds at room temperature, two of them silicides and none an aluminide, the main method's differed from the measured ones by a median 59%, with one sign wrong, and 5 of 14 elements' signs were wrong too. For equal times the compounds' differed by 57%, with no sign wrong. With the phonons' own scattering they differed by 39%, with no sign wrong, in the 14 that gave a value. Most of the measurements are of films or were read off figures, and three doubtful ones were left out. Other studies of three of our worst misses, which we looked for only afterwards, differ from those used by up to tenfold and lie nearer to ours, so these figures may overstate our errors up to twofold."], "members": [{"member": "LaMg (Pm-3m)", "r²SCAN": -0.903, "PBEsol": -0.859, "LAK": -0.849, "HSE06": -0.772, "r²SCAN with spin–orbit coupling": -1.18}, {"member": "LaZn (Pm-3m)", "note": "Its lattice has imaginary harmonic phonons at 295 K in r²SCAN and PBEsol, of up to 1.6i meV. Whether the real crystal keeps this structure wasn't calculated. In r²SCAN and PBEsol the program warned that its phonons hadn't converged with their meshes. In r²SCAN its bands' parts of the mean Hall coefficient for equal paths nearly cancel, so unequal scattering could change even its sign.", "r²SCAN": -1.01, "PBEsol": -0.991, "LAK": -1.03, "HSE06": -1.33, "r²SCAN with spin–orbit coupling": -1.38}, {"member": "LaAg (Pm-3m)", "note": "In HSE06 the program warned of a possible lower state, with a gap or unpaired spins, though true metals can get that warning too. None was searched for. Its lattice has imaginary harmonic phonons at 295 K in r²SCAN and PBEsol, of up to 3i meV. Whether the real crystal keeps this structure wasn't calculated. In r²SCAN the program warned that its phonons hadn't converged with their meshes.", "r²SCAN": 1.41, "PBEsol": 0.459, "LAK": 0.941, "HSE06": 1.7, "r²SCAN with spin–orbit coupling": 1.41}, {"member": "LaIn (Pm-3m)", "note": "Its lattice has imaginary harmonic phonons at 295 K in PBEsol, of up to 1.3i meV. Whether the real crystal keeps this structure wasn't calculated. In PBEsol the program warned that its phonons hadn't converged with their meshes. The mean Hall coefficient's sign depends on the scattering: r²SCAN's for equal paths is the opposite of that for equal times and the phonons' own scattering in r²SCAN and RPBE, and so may be wrong.", "r²SCAN": 4.33, "PBEsol": 0.817, "LAK": 6.22, "HSE06": 5.82, "r²SCAN with spin–orbit coupling": 4.55}, {"member": "LaTl (Pm-3m)", "note": "The mean Hall coefficient's sign depends on the scattering: r²SCAN's for equal paths is the opposite of that for equal times and the phonons' own scattering in r²SCAN, PBEsol and RPBE, and so may be wrong. In r²SCAN its bands' parts of the mean Hall coefficient for equal paths nearly cancel, so unequal scattering could change even its sign.", "r²SCAN": 0.501, "PBEsol": -0.212, "LAK": 3.45, "HSE06": 0.602, "r²SCAN with spin–orbit coupling": 3.06}], "agreement": {"margin": 0.05, "all methods": {"on_each_member's_sign": {"agree": 4, "disagree": 1}, "on_each_pair's_order": {"agree": 9, "disagree": 1}}, "PBEsol against r²SCAN": {"on_each_member's_sign": {"agree": 4, "disagree": 1}, "on_each_pair's_order": {"agree": 10, "disagree": 0}, "mean_difference": -1.02, "mean_absolute_difference_as_percent_of_the_mean_size": 64.3, "mean_absolute_difference_in_changes_between_members_as_percent_of_their_mean_size": 62.2}, "LAK against r²SCAN": {"on_each_member's_sign": {"agree": 5, "disagree": 0}, "on_each_pair's_order": {"agree": 9, "disagree": 1}, "mean_difference": 0.881, "mean_absolute_difference_as_percent_of_the_mean_size": 66.0, "mean_absolute_difference_in_changes_between_members_as_percent_of_their_mean_size": 67.3}, "HSE06 against r²SCAN": {"on_each_member's_sign": {"agree": 5, "disagree": 0}, "on_each_pair's_order": {"agree": 10, "disagree": 0}, "mean_difference": 0.338, "mean_absolute_difference_as_percent_of_the_mean_size": 28.6, "mean_absolute_difference_in_changes_between_members_as_percent_of_their_mean_size": 29.3}, "r²SCAN with spin–orbit coupling against r²SCAN": {"on_each_member's_sign": {"agree": 5, "disagree": 0}, "on_each_pair's_order": {"agree": 9, "disagree": 1}, "mean_difference": 0.426, "mean_absolute_difference_as_percent_of_the_mean_size": 42.0, "mean_absolute_difference_in_changes_between_members_as_percent_of_their_mean_size": 48.9}}}, {"quantity": "the mean weak-field Hall coefficient at 295 K, for equal relaxation times, in 1e-10 m³/C", "methods_and_checks": ["Plane-wave PAW DFT, on perfect crystals at zero pressure, some of which may really be disordered, or stable only at another pressure or temperature. The main method is r²SCAN. Every method takes the main one's 0 K lattice. The transport is semiclassical, and the scattering isn't calculated: all states are assumed to have equal times. The mean is a third of the Hall tensor's trace, and is negative for electrons. Our Hall coefficients missed their lab check, which was fixed beforehand for equal paths. In 15 nonmagnetic compounds at room temperature, two of them silicides and none an aluminide, the main method's differed from the measured ones by a median 59%, with one sign wrong, and 5 of 14 elements' signs were wrong too. For equal times the compounds' differed by 57%, with no sign wrong. With the phonons' own scattering they differed by 39%, with no sign wrong, in the 14 that gave a value. Most of the measurements are of films or were read off figures, and three doubtful ones were left out. Other studies of three of our worst misses, which we looked for only afterwards, differ from those used by up to tenfold and lie nearer to ours, so these figures may overstate our errors up to twofold."], "members": [{"member": "LaMg (Pm-3m)", "r²SCAN": -1.38, "PBEsol": -1.51, "LAK": -0.689, "HSE06": -1.25, "r²SCAN with spin–orbit coupling": -1.84}, {"member": "LaZn (Pm-3m)", "note": "Its lattice has imaginary harmonic phonons at 295 K in r²SCAN and PBEsol, of up to 1.6i meV. Whether the real crystal keeps this structure wasn't calculated. In r²SCAN and PBEsol the program warned that its phonons hadn't converged with their meshes. In r²SCAN its bands' parts of the mean Hall coefficient for equal paths nearly cancel, so unequal scattering could change even its sign.", "r²SCAN": -2.31, "PBEsol": -1.8, "LAK": -2.63, "HSE06": -2.52, "r²SCAN with spin–orbit coupling": -2.82}, {"member": "LaAg (Pm-3m)", "note": "In HSE06 the program warned of a possible lower state, with a gap or unpaired spins, though true metals can get that warning too. None was searched for. Its lattice has imaginary harmonic phonons at 295 K in r²SCAN and PBEsol, of up to 3i meV. Whether the real crystal keeps this structure wasn't calculated. In r²SCAN the program warned that its phonons hadn't converged with their meshes.", "r²SCAN": 1.31, "PBEsol": 1.35, "LAK": 1.2, "HSE06": 1.44, "r²SCAN with spin–orbit coupling": 1.28}, {"member": "LaIn (Pm-3m)", "note": "Its lattice has imaginary harmonic phonons at 295 K in PBEsol, of up to 1.3i meV. Whether the real crystal keeps this structure wasn't calculated. In PBEsol the program warned that its phonons hadn't converged with their meshes. The mean Hall coefficient's sign depends on the scattering: r²SCAN's for equal paths is the opposite of that for equal times and the phonons' own scattering in r²SCAN and RPBE, and so may be wrong.", "r²SCAN": -11.6, "PBEsol": -12.9, "LAK": -12.3, "HSE06": -12.6, "r²SCAN with spin–orbit coupling": -11.9}, {"member": "LaTl (Pm-3m)", "note": "The mean Hall coefficient's sign depends on the scattering: r²SCAN's for equal paths is the opposite of that for equal times and the phonons' own scattering in r²SCAN, PBEsol and RPBE, and so may be wrong. In r²SCAN its bands' parts of the mean Hall coefficient for equal paths nearly cancel, so unequal scattering could change even its sign.", "r²SCAN": -10.7, "PBEsol": -12.2, "LAK": -9.51, "HSE06": -11.0, "r²SCAN with spin–orbit coupling": -11.3}], "agreement": {"margin": 0.05, "all methods": {"on_each_member's_sign": {"agree": 5, "disagree": 0}, "on_each_pair's_order": {"agree": 10, "disagree": 0}}, "PBEsol against r²SCAN": {"on_each_member's_sign": {"agree": 5, "disagree": 0}, "on_each_pair's_order": {"agree": 10, "disagree": 0}, "mean_difference": -0.476, "mean_absolute_difference_as_percent_of_the_mean_size": 12.7, "mean_absolute_difference_in_changes_between_members_as_percent_of_their_mean_size": 15.3}, "LAK against r²SCAN": {"on_each_member's_sign": {"agree": 5, "disagree": 0}, "on_each_pair's_order": {"agree": 10, "disagree": 0}, "mean_difference": 0.15, "mean_absolute_difference_as_percent_of_the_mean_size": 11.0, "mean_absolute_difference_in_changes_between_members_as_percent_of_their_mean_size": 13.6}, "HSE06 against r²SCAN": {"on_each_member's_sign": {"agree": 5, "disagree": 0}, "on_each_pair's_order": {"agree": 10, "disagree": 0}, "mean_difference": -0.25, "mean_absolute_difference_as_percent_of_the_mean_size": 6.5, "mean_absolute_difference_in_changes_between_members_as_percent_of_their_mean_size": 7.7}, "r²SCAN with spin–orbit coupling against r²SCAN": {"on_each_member's_sign": {"agree": 5, "disagree": 0}, "on_each_pair's_order": {"agree": 10, "disagree": 0}, "mean_difference": -0.38, "mean_absolute_difference_as_percent_of_the_mean_size": 7.0, "mean_absolute_difference_in_changes_between_members_as_percent_of_their_mean_size": 3.8}}}, {"quantity": "the mean weak-field Hall coefficient at 295 K, for the phonons' own scattering, in 1e-10 m³/C", "methods_and_checks": ["Plane-wave PAW DFT, on perfect crystals at zero pressure, some of which may really be disordered, or stable only at another pressure or temperature. The main method is r²SCAN. The linearised Boltzmann equation was solved at 295 K, at each functional's own 0 K lattice and without spin–orbit coupling, with harmonic phonons and their couplings from density-functional perturbation theory. It leaves out thermal expansion, anharmonicity, defects and all other scattering. The mean is a third of the Hall tensor's trace, and is negative for electrons. Our Hall coefficients missed their lab check, which was fixed beforehand for equal paths. In 15 nonmagnetic compounds at room temperature, two of them silicides and none an aluminide, the main method's differed from the measured ones by a median 59%, with one sign wrong, and 5 of 14 elements' signs were wrong too. For equal times the compounds' differed by 57%, with no sign wrong. With the phonons' own scattering they differed by 39%, with no sign wrong, in the 14 that gave a value. Most of the measurements are of films or were read off figures, and three doubtful ones were left out. Other studies of three of our worst misses, which we looked for only afterwards, differ from those used by up to tenfold and lie nearer to ours, so these figures may overstate our errors up to twofold."], "members": [{"member": "LaMg (Pm-3m)", "note": "In r²SCAN the program warned that its phonons hadn't converged with their meshes.", "r²SCAN": -1.7, "PBEsol": -1.05, "RPBE": -1.79}, {"member": "LaZn (Pm-3m)", "note": "Its lattice has imaginary harmonic phonons at 295 K in r²SCAN and PBEsol, of up to 1.6i meV. Whether the real crystal keeps this structure wasn't calculated. In r²SCAN and PBEsol the program warned that its phonons hadn't converged with their meshes. There's no value in r²SCAN and PBEsol.", "RPBE": -3.32}, {"member": "LaAg (Pm-3m)", "note": "In HSE06 the program warned of a possible lower state, with a gap or unpaired spins, though true metals can get that warning too. None was searched for. Its lattice has imaginary harmonic phonons at 295 K in r²SCAN and PBEsol, of up to 3i meV. Whether the real crystal keeps this structure wasn't calculated. In r²SCAN the program warned that its phonons hadn't converged with their meshes. In RPBE the program warned that its phonons hadn't converged with their meshes. There's no value in r²SCAN and PBEsol.", "RPBE": 2.0}, {"member": "LaIn (Pm-3m)", "note": "Its lattice has imaginary harmonic phonons at 295 K in PBEsol, of up to 1.3i meV. Whether the real crystal keeps this structure wasn't calculated. In PBEsol the program warned that its phonons hadn't converged with their meshes. There's no value in PBEsol.", "r²SCAN": -8.81, "RPBE": -11.0}, {"member": "LaTl (Pm-3m)", "r²SCAN": -9.07, "PBEsol": -10.6, "RPBE": -9.66}], "agreement": {"margin": 0.05, "all methods": {"on_each_member's_sign": {"agree": 3, "disagree": 0}, "on_each_pair's_order": {"agree": 2, "disagree": 1}}, "r²SCAN against RPBE": {"on_each_member's_sign": {"agree": 3, "disagree": 0}, "on_each_pair's_order": {"agree": 2, "disagree": 1}, "mean_difference": 0.957, "mean_absolute_difference_as_percent_of_the_mean_size": 12.8, "mean_absolute_difference_in_changes_between_members_as_percent_of_their_mean_size": 22.8}, "PBEsol against RPBE": {"on_each_member's_sign": {"agree": 2, "disagree": 0}, "on_each_pair's_order": {"agree": 1, "disagree": 0}, "mean_difference": -0.1, "mean_absolute_difference_as_percent_of_the_mean_size": 14.7, "mean_absolute_difference_in_changes_between_members_as_percent_of_their_mean_size": 21.3}}}, {"quantity": "the transverse magnetoresistance at 295 K, in 10 T and for a path of 10 nm, in %", "methods_and_checks": ["Plane-wave PAW DFT, on perfect crystals at zero pressure, some of which may really be disordered, or stable only at another pressure or temperature. The main method is r²SCAN. Every method takes the main one's 0 K lattice. The transport is semiclassical, and the scattering isn't calculated: all states are assumed to have equal paths. It's a mean over three axes at right angles, and has no lab check."], "members": [{"member": "LaMg (Pm-3m)", "r²SCAN": 0.47, "PBEsol": 0.56, "LAK": 0.38, "HSE06": 0.4, "r²SCAN with spin–orbit coupling": 0.43}, {"member": "LaZn (Pm-3m)", "note": "Its lattice has imaginary harmonic phonons at 295 K in r²SCAN and PBEsol, of up to 1.6i meV. Whether the real crystal keeps this structure wasn't calculated. In r²SCAN and PBEsol the program warned that its phonons hadn't converged with their meshes.", "r²SCAN": 0.65, "PBEsol": 0.78, "LAK": 0.54, "HSE06": 0.5, "r²SCAN with spin–orbit coupling": 0.5}, {"member": "LaAg (Pm-3m)", "note": "In HSE06 the program warned of a possible lower state, with a gap or unpaired spins, though true metals can get that warning too. None was searched for. Its lattice has imaginary harmonic phonons at 295 K in r²SCAN and PBEsol, of up to 3i meV. Whether the real crystal keeps this structure wasn't calculated. In r²SCAN the program warned that its phonons hadn't converged with their meshes.", "r²SCAN": 0.33, "PBEsol": 0.45, "LAK": 0.38, "HSE06": 0.29, "r²SCAN with spin–orbit coupling": 0.3}, {"member": "LaIn (Pm-3m)", "note": "Its lattice has imaginary harmonic phonons at 295 K in PBEsol, of up to 1.3i meV. Whether the real crystal keeps this structure wasn't calculated. In PBEsol the program warned that its phonons hadn't converged with their meshes.", "r²SCAN": 0.58, "PBEsol": 1.1, "LAK": 0.41, "HSE06": 0.48, "r²SCAN with spin–orbit coupling": 0.56}, {"member": "LaTl (Pm-3m)", "r²SCAN": 0.94, "PBEsol": 1.1, "LAK": 0.62, "HSE06": 0.88, "r²SCAN with spin–orbit coupling": 0.68}], "agreement": {"margin": 0.01, "all methods": {"on_each_member's_sign": {"agree": 5, "disagree": 0}, "on_each_pair's_order": {"agree": 7, "disagree": 1, "too_close_to_tell": 2}}, "PBEsol against r²SCAN": {"on_each_member's_sign": {"agree": 5, "disagree": 0}, "on_each_pair's_order": {"agree": 8, "disagree": 1, "too_close_to_tell": 1}, "mean_difference": 0.204, "mean_absolute_difference_as_percent_of_the_mean_size": 34.3, "mean_absolute_difference_in_changes_between_members_as_percent_of_their_mean_size": 64.3}, "LAK against r²SCAN": {"on_each_member's_sign": {"agree": 5, "disagree": 0}, "on_each_pair's_order": {"agree": 9, "disagree": 0, "too_close_to_tell": 1}, "mean_difference": -0.128, "mean_absolute_difference_as_percent_of_the_mean_size": 24.9, "mean_absolute_difference_in_changes_between_members_as_percent_of_their_mean_size": 58.6}, "HSE06 against r²SCAN": {"on_each_member's_sign": {"agree": 5, "disagree": 0}, "on_each_pair's_order": {"agree": 10, "disagree": 0}, "mean_difference": -0.084, "mean_absolute_difference_as_percent_of_the_mean_size": 14.1, "mean_absolute_difference_in_changes_between_members_as_percent_of_their_mean_size": 18.6}, "r²SCAN with spin–orbit coupling against r²SCAN": {"on_each_member's_sign": {"agree": 5, "disagree": 0}, "on_each_pair's_order": {"agree": 9, "disagree": 1}, "mean_difference": -0.1, "mean_absolute_difference_as_percent_of_the_mean_size": 16.8, "mean_absolute_difference_in_changes_between_members_as_percent_of_their_mean_size": 42.9}}}]}